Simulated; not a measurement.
{"formula": "Sr2AgSn2", "space_group": "C2/m", "property": "optical response and colour of a metal", "method": {"name": "r²SCAN", "program": "dft", "known_error": "In our tests on 21 metals, its reflectance near 633 nm missed the measured one by 4 percentage points in the median, but by 19 to 28 in copper, TiN and AuAl₂, and in an earlier test by 38 in VN."}, "notes": ["The spectrum is that of independent particles, without local fields or spin–orbit coupling. The free electrons' damping isn't calculated, but taken as 0.1 eV. The transitions between bands are smeared by 0.1 eV, and their lifetimes, which would smooth peaks and dips, are left out.", "A reflectance is a flat surface's at normal incidence, and the colour is that of its mirror reflection in daylight. They and ε are means over polarisations. The film is free-standing and has that mean ε, and the sunlight is AM1.5G. The sphere is far smaller than the wavelength, and a value for a range is a mean over photon energy.", "r²SCAN puts the filled d bands of Ag too high, so any transitions from them begin too low, in a true metal by some tenths of an eV.", "The lowest plasmon is taken as the first energy at which ε₁ rises through zero with an ε₂ under 2, or under 5 if that zero is sharp. The strongest peak of energy loss can lie far higher. Over 8 eV ε₁ often grazes zero, so the plasmon can be many eV wide, and another zero could have counted. Its energy hasn't been tested against measurement."], "structure": {"cell": {"a": 11.831, "b": 4.901, "c": 11.891, "beta": 118.14}, "sites": [["Sr", "4i", 0.0212, 0, 0.3351], ["Sr", "4i", 0.1883, 0, 0.1083], ["Ag", "4i", 0.2731, 0, 0.6547], ["Sn", "4i", 0.3599, 0, 0.4376], ["Sn", "4i", 0.4835, 0, 0.1153]], "relaxed_in": "r²SCAN", "starting_structure": "a calculated one from the Alexandria database"}, "values": {"unscreened_plasma_energy_of_free_electrons_eV": 2.76, "least_unscreened_plasma_energy_over_polarisations_eV": 1.95, "polarisation_of_plasmon_and_onset": "in the direction in which the crystal conducts best", "lowest_plasmon_eV": 11.45, "interband_onset_eV": null, "reflectance_percent": {"450 nm": 49, "550 nm": 46, "633 nm": 45, "650 nm": 45}, "permittivity_at_633_nm": {"ε1": 7.6, "ε2": 18}, "interband_ε2": {"0.5 eV": 11, "0.75 eV": 8.9, "1 eV": 9.0, "1.25 eV": 11, "1.5 eV": 14, "2 eV": 18, "3 eV": 12, "5 eV": 5.1}, "colour_CIELAB": {"L*": 74, "a*": 0, "b*": -3, "C*": 3}, "sunlight_absorbed_by_an_opaque_piece_percent": 55, "daylight_through_a_10_nm_film_percent": 27, "width_of_hyperbolic_range_eV": 0.06, "absorption_of_a_small_sphere_in_water_um2_per_um3": {"400 to 700 nm": 14, "700 to 1350 nm": 5.4}, "mean_interband_ε2_from_800_to_2500_nm": 10}, "ground_state": {"method": "r²SCAN", "program": "dft", "energy_above_hull_meV_per_atom": 15, "magnetic_order": "none"}, "notes_on_the_results": {"notes": ["The free electrons' plasma energy is 2.76 eV (3.4 along b, 2.7 at 14° from a and 1.9 at 14° from c). The plasmon is given for light polarised in the direction in which the crystal conducts best. That polarisation's ε₁ first rises through zero at 0.88 eV, but with an ε₂ of 8.4 that is too damped to count as a plasmon. The lowest zero that is sharp, or has little loss, is the plasmon at 11.45 eV.", "Up to 8 eV, the mean ε₂ of the transitions between bands has a local peak of 17 at 2.0 eV. For light polarised in the direction in which the crystal conducts best, the ε₂ of the transitions between bands is already over 1 at 0.3 eV, the lowest energy that is looked at, so no onset is given. A clear window, in which it stays under 1 just above the plasmon, is looked for only where the plasmon lies under 5 eV.", "At 633 nm, by axis, ε is 4.7 + 10i along b, 7.3 + 16i at 11° from a and 11 + 26i at 17° from c. Depending on the polarisation, the reflectance runs from 36 to 54%, a contrast of 18 points.", "The absorption of a small sphere of it in water has no strong, clear peak between 0.5 and 5 eV, but rises to 92 μm² per μm³ by 5 eV. The sphere's plasmon needs ε₁ near −3.5 and a small ε₂.", "From 0.66 eV to 0.72 eV the crystal is hyperbolic: ε₁ is negative for one polarisation and positive for another, and in both larger in size than ε₂. The loss matters least at 0.70 eV, where ε is −10 + 8.7i along b and 12 + 11i at 10° from c. Its lower end is set by the positive ε₁, and just beyond it ε is 11 + 11i at 7° from c. Its upper end is set by the negative ε₁, and just beyond it ε is −7.9 + 8.3i along b."]}, "run_times": {"this_property": ["r²SCAN single point with independent-particle optics (10 atoms, 240 k-points, 170 bands, k·p interpolation between the k-points): 59 s on 16 vCPUs (AMD EPYC)."]}}